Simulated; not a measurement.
{"formula": "TlSr3NiO6", "space_group": "C2/c", "property": "relaxed structure and formation energy", "method": {"name": "r²SCAN+U (U = 2.4 eV on Ni)", "program": "dft", "known_error": "On oxides and halides with a U in our tests, it missed measured formation enthalpies by 0.03 eV per atom and volumes by 1% on average. Its competing phases and elements may have used any of our builds. Put on one zero, their energies agreed within 0.13 meV per atom in nine of ten, but about one magnetic run in fifty ended in another state."}, "notes": ["A learned potential took the relaxation's first steps, and DFT finished it. No distortion of lower symmetry was looked for, except any that an order of spins or orbitals brings, so the crystal may be unstable against one.", "The values with spin–orbit coupling rest on a further run, with no atom moved and the spins started along c. All the others leave it out.", "The hull is built from a list of measured and predicted phases of these elements, in the same method. Most of those were relaxed by a learned potential and then loosely by DFT, which in a few left the potential's cell as it was.", "The energies of the metals with a U, and of O₂, F₂ and Cl₂, each have a shift that is fitted to measured formation enthalpies.", "A label such as Sr1 counts that element's sites, in the structure's order.", "Our list of phases has no other structure of this formula, so none was compared.", "In our tests on oxides, the gap in r²SCAN with a U missed measured ones by 0.5 eV on average, and was about as often too wide as too narrow.", "r²SCAN+U can choose the wrong magnetic order, or give one to a crystal that really has none."], "caution": "Some of these results are doubtful; see the notes after them.", "values": {"formation_energy_eV_per_atom": -2.179, "energy_above_hull_meV_per_atom": 0, "band_gap_eV": 0.92, "gap_is_direct": false, "least_direct_gap_eV": 1.06, "density_g_per_cm3": 6.75, "volume_Å3_per_atom": 13.9, "magnetic_order": "ferromagnetic", "kind_of_order_is_decided_in_this_method": false, "net_moment_μB_per_formula_unit": 1.0, "formation_energy_with_spin_orbit_eV_per_atom": -2.173, "band_gap_with_spin_orbit_eV": 0.92, "dimensions_of_bonding": 3, "is_polar": false, "nearest_neighbours_Å": {"Ni–O": 1.92, "Tl–O": 2.21, "Sr–O": 2.52}, "neighbours": {"Tl": "6 O (2 at 2.21, 2 at 2.31 and 2 at 2.37 Å) [distorted TlO₆ trigonal prism]", "Sr1 and Sr2": "8 O at 2.52 to 2.71 Å", "Ni": "6 O (2 at 1.92, 2 at 1.96 and 2 at 2.16 Å) [NiO₆ octahedron, uneven bonds, angles 87 to 93°]", "O1 and O2": "1 Ni at 1.92 to 1.96 Å, 1 Tl at 2.31 to 2.37 Å and 4 Sr at 2.56 to 2.71 Å", "O3": "1 Ni at 2.16 Å, 1 Tl at 2.21 Å (Ni–O–Tl 82°) and 4 Sr at 2.52 to 2.67 Å"}, "shortest_distances_of_other_pairs_Å": {"Tl–Ni": 2.86, "Sr–Ni": 3.16, "Sr–Sr": 3.53, "Tl–Sr": 3.54}, "lowest_mixture_of_other_formulas": [{"formula": "Sr3Ni2O6", "space_group": "R-3c", "share_of_atoms": 0.5, "formation_energy_eV_per_atom": -2.205, "structure_is_by_analogy": true}, {"formula": "Tl2Sr2O5", "space_group": "Cmc2_1", "share_of_atoms": 0.409, "formation_energy_eV_per_atom": -1.908, "structure_is_from": "the Materials Project"}, {"formula": "SrO", "space_group": "Fm-3m", "share_of_atoms": 0.091, "formation_energy_eV_per_atom": -3.05, "structure_is_from": "the Materials Project"}], "energy_above_that_mixture_meV_per_atom": -19}, "structure": {"cell": {"a": 9.212, "b": 9.59, "c": 6.923, "beta": 90.88}, "sites": [["Tl", "4e", 0, 0.7441, 0.25], ["Sr", "4e", 0, 0.1185, 0.25], ["Sr", "8f", 0.185, 0.4332, 0.3799], ["Ni", "4c", 0.25, 0.25, 0], ["O", "8f", 0.073, 0.348, 0.0546], ["O", "8f", 0.1315, 0.0901, 0.9203], ["O", "8f", 0.2271, 0.3224, 0.7059]], "relaxed_in": "r²SCAN+U (U = 2.4 eV on Ni)", "before_relaxation": {"source": "a guess, made by putting other elements into another crystal's structure, and relaxing or resizing it with learned potentials", "space_group": "C2/c", "cell": {"a": 9.246, "b": 9.591, "c": 6.91, "beta": 91.01}, "sites": [["Tl", "4e", 0, 0.7459, 0.25], ["Sr", "4e", 0, 0.1183, 0.25], ["Sr", "8f", 0.1844, 0.4332, 0.3803], ["Ni", "4c", 0.25, 0.25, 0], ["O", "8f", 0.0735, 0.3472, 0.0532], ["O", "8f", 0.1328, 0.0898, 0.9206], ["O", "8f", 0.2276, 0.3218, 0.7063]]}}, "notes_on_the_results": {"notes": ["The lowest orders that were compared lie within 1 meV per magnetic atom of each other, so in this method the crystal would order only below about 10 K, if at all, unless other pairs of spins couple more strongly.", "Through its 6 O, Tl shares faces with 2 Ni, edges with 9 Sr, and corners with 6 Sr. Through its 8 O, each Sr shares faces with 4 Sr and 2 Ni, edges with 3 Tl and 4 Sr, and corners with 2 Tl, 4 Sr and 2 Ni. Through its 6 O, Ni shares faces with 2 Tl and 6 Sr, and corners with 6 Sr.", "The formation energy is relative to hcp Tl, fcc Sr (ferromagnetic in r²SCAN, unlike the real metal; the moments lower that metal by about 8 meV per Sr atom), Ni's fitted energy and O₂'s fitted energy.", "The relaxed crystal is itself among the listed phases, one built by analogy with a form of Sr₃NiInO₆.", "The magnetic order is undecided, since the lowest states are too close to rank with confidence.", "The gap depends on the order: in r²SCAN+U and on the same k-points, another state, with opposed spins and no net moment, has a gap that is 0.08 eV wider.", "Occupations of the d shells' natural orbitals, out of 1 for each spin, with U = 2.4 eV on Ni: Ni, majority 1.00 × 3, 0.99, 0.62 and minority 1.00 × 2, 0.99, 0.36, 0.25.", "The electrons with a U may settle in several states, and this is the lowest that a search found in this cell.", "The band gap is indirect, from a point near k = (0.89, 0, −0.47) to Γ. Both edges of the gap belong to the majority spin. The least direct gap within one spin lies at a point near k = (0.22, 0, −0.47). Here k is in the reciprocal axes of the conventional cell."]}, "run_times": {"relaxation_and_ground_state": ["The learned potential PET-OMat, first guess at the structure, which DFT may not use (22 atoms): 8 s on 4 vCPUs (AMD EPYC).", "r²SCAN+U single point, 7 runs (22 atoms): from 19 s (16 k-points, spin-polarised, light settings) to 62 s (32 k-points, spin-polarised) on 4 vCPUs (Intel Xeon), summing to 4.4 min.", "r²SCAN+U single point, 15 runs (spin-polarised): from 14 s (44 atoms, 36 k-points, light settings) to 2.5 min (44 atoms, 64 k-points) on 16 vCPUs, summing to 11 min.", "r²SCAN+U search for the lowest filling of the orbitals, 3 runs (22 atoms, spin-polarised, light settings): from 26 s to 1.7 min (both of those: 12 k-points) on 4 vCPUs (Intel Xeon), summing to 2.6 min.", "r²SCAN+U relaxation, 2 runs (22 atoms, spin-polarised): 27 s (128 k-points, 2 steps) and 29 s (75 k-points, 8 steps) on 16 vCPUs (Intel Xeon).", "r²SCAN+U single point with band energies, 3 runs (22 atoms, spin-polarised): from 33 s (36 k-points, bands at 19 k-points) to 83 s (128 k-points, bands at 27 k-points) on 16 vCPUs (Intel Xeon), summing to 3.0 min.", "r²SCAN+U+SOC single point with band energies (22 atoms, 36 k-points, bands at 19 k-points): 76 s on 16 vCPUs (Intel Xeon).", "Together these used 4.8 vCPU-hours."]}}